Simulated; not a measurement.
{"property": "capture of carriers at a defect's level", "host": "β-Ga₂O₃", "formula": "Ga2O3", "space_group": "C2/m", "defect": "Ti on a site of Ga next to Zn on a site of Ga", "symbol": "Ti_Ga–Zn_Ga", "level": "(0/-1)", "lies_on": "site 2 of Ga's 2 kinds (6 O at a mean 2.00 Å in the crystal) and site 2 of Ga's 2 kinds (6 O at a mean 2.00 Å in the crystal)", "method": "Every value is calculated by DFT, and not measured, in our plane-wave PAW DFT code. Each is under its method's name: the screened hybrid HSE06; DD-r²SCAN, which is r²SCAN with a share of 1/ε∞ = 0.265 of unscreened exact exchange; the middle-range hybrid HISS; or plain r²SCAN, whose gap is too narrow. The cell has 170 sites, on r²SCAN's lattice, with one mean-value k-point and smooth cutoffs centred on 510 eV (HSE06 and HISS) and 540 eV (DD-r²SCAN and r²SCAN). Each charge's start came from a search of many sites, shapes and spins in r²SCAN and HSE06, on an earlier build. HSE06 relaxed those starts. To find two states that a downhill path joins, one charge's structure is then given the other charge and relaxed. Each method relaxed both states at those spins, and followed each along the line through the minima, with closed shells kept unpolarised. Lower electronic states were searched for at both minima's structures, and not at the other points. The points take a looser SCF tolerance than the default, which moved a test's energy by under 0.2 meV. Where the carrier leaves its orbital on the defect, the difference of the two curves is extended as a straight line. Levels have Kumagai and Oba's correction (Phys. Rev. B 89, 195205), and count from that method's own band edges. The ions beyond the cell are added, as a second vibration that a point charge displaces, to the relaxation energies, Huang–Rhys factors, light, barriers and cross-sections. Cross-sections follow Alkauskas, Yan and Van de Walle (Phys. Rev. B 90, 075202), on each method's anharmonic curves. All take HSE06's electron–phonon coupling with the bands within 26 meV of the edge, uncorrected for the cell's charge, and a point charge's Sommerfeld factor at HSE06's harmonic mean mass. That analysis is by our own code. There is no spin–orbit coupling, dispersion term, vibrational entropy or narrowing of the gap by vibrations.", "lab_check": {"result": "This kind missed most of the marks that were set before it was compared with measurements. Only its levels passed. The figures are HSE06's, mostly for Si, Ge and GaN, and no gate oxide or silicon nitride was checked.", "levels": "Passed in HSE06 and DD-r²SCAN, and missed in the other two. 55 of 57 were found, and missed by 0.13 eV on average (10% of the gap), and by up to 0.67. DD-r²SCAN's missed by 0.13, HISS's by 0.18 and r²SCAN's by 0.28. Differences within a host missed by 0.14 eV, which is 90% of their mean size, though those over 0.2 eV had the right sign in 93% of pairs. The only three in oxides (Ga₂O₃ and ZnO) were all about 0.4 eV too shallow (34 to 71% of their depth). HSE06's gaps of GaN and AlN are 8% too narrow, and the other hybrids' 5 to 16% too wide. Oxides' gaps may be further off.", "relaxation_energies": "Missed. 20 were too large by 0.17 eV on average (53% of the measured mean), as an offset and not a factor, and the other hybrids' were larger still. In GaN about 0.07 eV of that comes from how the measured ones are defined. Changes within a host were good to 28%, and those over 0.1 eV had the right sign in 96% of pairs. Ten phonon energies were 37% too low, largely as they leave out the ions beyond the cell.", "light": "Missed. All 16 energies were too low, by 0.45 eV on average (17%; DD-r²SCAN's missed by 12% and HISS's by 11%) and by up to 1.3 in ZnO, though changes over 0.2 eV within a host all had the right sign. Ten widths in GaN were within 11% on average, but their order was unreliable.", "cross_sections": "Missed badly. 30 of 44 got a value. The 16 that release under three times their relaxation energy were off by a median factor of 10, and by up to 10⁵. The other 14 were off by a median factor of about 6,000, and by up to 10¹⁰ or more, nearly all too low, as were all 7 at attractive centres.", "barriers": "Missed. The cross-sections' own had a value for only 11, which missed by 0.02 eV on average, or as much as their size. Of the 16 classical barriers on the curves, 8 were under 0.1 eV, and the rest were 0.12 to 2.3 eV. So a high barrier or a small cross-section here doesn't show that the real capture is slow."}, "known_error": "A random sample, of 69 levels of 25 defects, was repeated in HSE06 in a cell about twice as large, at one k-point. In gaps over 2 eV the levels moved by 0.3% of the gap on average, the relaxation energies by 1.5% of their mean and the barriers by 5% of theirs. In narrower gaps those were 1.3%, 7% and 27%, the last mostly in a few cases. Cross-sections typically moved under twofold, but at worst by over 10⁵ (in Ge). By the later, fuller set of those repeats, about one in nine distances between the minima, and one in seven Huang–Rhys factors, moved by 10% or more. Searching 26 crossings in all coordinates changed their barriers by about 20% of their mean, and lowered 5 by over 0.1 eV. In a small cell, VASP's HSE06 repeated 172 sums of the two relaxation energies to 0.3% of their mean in the wider gaps, and to 0.5% in the narrower. In one more it ended in another electronic state, and was 55% higher. A barrier that rests on an extended curve is rough. Searching 61 defects again, with three times the random moves, found a lower state at 7 of their 183 stable charges (4%).", "definitions": "Q is the mass-weighted distance along the straight line from the higher charge's minimum (x = 0) to the lower's (x = 1). A charge's relaxation energy is its energy at the other's structure above its own minimum. Its phonon energy is from the cell's curvature along Q about that minimum, and its Huang–Rhys factor counts the phonons in its relaxation. A barrier on the curves is the least classical energy at which the two states meet, with the carrier at its band's edge. Tunnelling or a crossing off the line can make a real activation energy far lower, and a repulsive centre's field adds to it. Marcus's is (released − λ)²/4λ, for the mean relaxation energy λ, where the two are within twofold. A capture is inverted if it releases more than the final charge's relaxation energy. Light's energies are vertical ones, between the level and that band's edge. They're given where they lie in the gap and both charges keep the carrier on the defect, and don't show that it glows. A width is at half height, for a Gaussian. It takes one vibration along the line for all those in the cell, and so is narrower than they would give wherever soft and stiff ones both take part. A cross-section is for direct capture by many phonons alone, into one final structure, and is the coefficient over √(3kT/m), with the density-of-states mass. It leaves out capture through excited or hydrogen-like states, other vibrations, Auger capture and light, so a real one can be far larger. The carrier is taken to be in its band, though many oxides trap holes by themselves. A host's atom between the sites, with an empty site beside it, has sometimes just swung aside by about 1 Å, with its bonds whole. A small v is a vacancy.", "notes_with_values_in_HSE06_unless_they_name_another_method": ["In this host HSE06 traps a hole with no defect, about 0.24 eV from its band's edge. So a defect binds one only by as much as its level is deeper than that.", "Some of these results are doubtful; see the notes after them."], "band_gap_eV": {"HSE06": 4.21, "DD-r²SCAN": 5.54, "HISS": 5.39, "r²SCAN": 3.02}, "level_above_valence_band_eV": {"HSE06": 4.2, "DD-r²SCAN": 4.68, "HISS": 4.42, "r²SCAN": 3.63}, "distance_between_the_minima_u½Å": {"HSE06": 1.56, "DD-r²SCAN": 1.58, "HISS": 1.59, "r²SCAN": 1.26}, "longest_move_of_an_atom_Å": {"HSE06": 0.13, "DD-r²SCAN": 0.13, "HISS": 0.13, "r²SCAN": 0.1}, "part_of_each_relaxation_energy_from_ions_beyond_the_cell_eV": 0.3, "states": [{"charge": 0, "net_spin_μB": 0, "structure_in_HSE06": "One Ti lies on a 6-fold site of Ga, with 6 O at 1.80 to 2.16 Å. One Zn lies on a 6-fold site of Ga, with 6 O at 1.98 to 2.28 Å. Those two atoms are 3.06 Å apart.", "relaxation_energy_eV": {"HSE06": 1.05, "DD-r²SCAN": 1.12, "HISS": 1.15, "r²SCAN": 0.73}, "phonon_energy_meV": {"HSE06": 53, "DD-r²SCAN": 55, "HISS": 55, "r²SCAN": 50}, "Huang_Rhys_factor": {"HSE06": 18.0, "DD-r²SCAN": 19.0, "HISS": 19.0, "r²SCAN": 13.0}}, {"charge": -1, "net_spin_μB": 1, "structure_in_HSE06": "One Ti lies on a 6-fold site of Ga, with 6 O at 1.89 to 2.15 Å. One Zn lies on a 6-fold site of Ga, with 6 O at 2.01 to 2.22 Å. Those two atoms are 3.00 Å apart.", "relaxation_is_a_rough_one_from_an_extended_curve_in": "HSE06 and r²SCAN", "relaxation_energy_eV": {"HSE06": 1.05, "DD-r²SCAN": 1.13, "HISS": 1.17, "r²SCAN": 0.6}, "phonon_energy_meV": {"HSE06": 50, "DD-r²SCAN": 51, "HISS": 52, "r²SCAN": 31}, "Huang_Rhys_factor": {"HSE06": 19.0, "DD-r²SCAN": 20.0, "HISS": 21.0, "r²SCAN": 14.0}}], "electron_capture": {"reaction": "Ti_Ga–Zn_Ga(0) + e⁻ → Ti_Ga–Zn_Ga(-1)", "centre": "neutral", "energy_released_eV": {"HSE06": 0.01, "DD-r²SCAN": 0.87, "HISS": 0.97, "r²SCAN": -0.61}, "barrier_on_the_curves_eV": {"DD-r²SCAN": 0.02, "HISS": 0.01}, "Marcus's_barrier_eV": {"HSE06": 0.26, "DD-r²SCAN": 0.01, "HISS": 0.01, "r²SCAN": 0.61}, "absorbed_light_that_frees_the_carrier_eV": {"HSE06": 1.06, "DD-r²SCAN": 1.98, "HISS": 2.13, "r²SCAN": 0.12}, "direct_multiphonon_cross_section_at_300_K_cm²": {"HSE06": 3.6e-20, "DD-r²SCAN": 4e-16, "HISS": 5.1e-16}, "its_range_among_the_hybrids_in_decades": 4.2, "in_HSE06": {"coupling_eV_per_u½Å": 0.017, "coupling_taken_at": "Ti_Ga–Zn_Ga(-1)", "Sommerfeld_factor_at_300_K": 1.0, "coefficient_at_300_K_cm³_per_s": 8e-13, "cross_section_cm²": {"150 K": 6.9e-22, "450 K": 3e-19}, "its_activation_energy_near_300_K_eV": 0.15}}, "hole_capture": {"reaction": "Ti_Ga–Zn_Ga(-1) + h⁺ → Ti_Ga–Zn_Ga(0)", "centre": "attractive", "energy_released_eV": {"HSE06": 4.2, "DD-r²SCAN": 4.68, "HISS": 4.42, "r²SCAN": 3.63}, "barrier_on_the_curves_eV": {"HSE06": "over 2.5", "DD-r²SCAN": "over 2.5", "HISS": "over 2.5"}, "Marcus's_barrier_eV": {"HSE06": 2.35, "DD-r²SCAN": "over 2.5", "HISS": 2.28, "r²SCAN": "over 2.5"}, "emitted_light_eV": {"HSE06": 3.15, "DD-r²SCAN": 3.56, "HISS": 3.26, "r²SCAN": 2.9}, "its_width_at_0_K_eV": {"HSE06": 0.58, "DD-r²SCAN": 0.6, "HISS": 0.61, "r²SCAN": 0.55}, "doubts_on_the_cross_section": "In HSE06 the capture releases over three times its relaxation energy, where one vibration gives far too little, and other routes usually take over. An attractive centre often captures much faster through its hydrogen-like states.", "direct_multiphonon_cross_section_at_300_K_cm²": {"HSE06": "under 1e-24", "DD-r²SCAN": "under 1e-24", "HISS": "under 1e-24", "r²SCAN": "under 1e-24"}, "in_HSE06": {"coupling_eV_per_u½Å": 0.0089, "coupling_taken_at": "Ti_Ga–Zn_Ga(-1)", "Sommerfeld_factor_at_300_K": 28.0}}, "agreement_between_methods": {"the_level_lies": {"in the gap's upper half": "HSE06, DD-r²SCAN and HISS", "outside the gap": "r²SCAN"}, "the_lower_barrier_on_the_curves_is": {"the electron's": "HSE06, DD-r²SCAN, HISS and r²SCAN"}, "the_electron's_capture_is": {"not inverted": "HSE06, DD-r²SCAN, HISS and r²SCAN"}, "the_hole's_capture_is": {"inverted": "HSE06, DD-r²SCAN, HISS and r²SCAN"}, "range_of_λ_among_the_hybrids_as_percent_of_its_mean": 10}, "atoms_in_HSE06": {"orbital_that_takes_the_carrier": "By Löwdin's projections at x = 0.5 and one k-point, which can make like atoms differ, it has 85% on Ti1 (mostly d), and 0% on the half of the atoms that is furthest from the defect.", "bonds_and_near_distances_that_change_most_Å_from_0_to_-1": ["O2–Ti1 1.921 → 2.068", "O3–Ti1 1.937 → 2.026", "O1–Ti1 1.803 → 1.892", "O1–Zn1 2.162 → 2.074", "Ga1–O2 1.988 → 1.911", "O7–Ti1 2.018 → 2.092"], "columns": "atom | place at x = 0, in Å from the defect's middle | move to x = 1, in Å | moments at x = 0 and 1, in μB | Bader charges likewise", "nearest_atoms": ["Ti1 | 0.00 1.53 -0.01 | 0.01 -0.01 0.04 | 0.00 0.87 | 2.44 2.09", "Zn1 | 0.00 -1.53 0.01 | 0.01 0.05 -0.02 | 0.00 0.00 | 1.40 1.40", "O1 | 0.36 0.22 -1.20 | 0.06 -0.07 -0.01 | 0.00 -0.01 | -1.24 -1.32", "O2 | 0.30 3.08 -1.12 | 0.07 0.09 -0.05 | 0.00 0.03 | -1.30 -1.35", "O3 | -1.91 1.57 -0.30 | -0.07 0.01 -0.04 | 0.00 0.02 | -1.31 -1.35", "O4 | -1.96 -1.45 -0.33 | -0.02 0.00 0.00 | 0.00 0.00 | -1.33 -1.33", "O5 | -0.15 0.21 1.48 | 0.02 -0.09 0.06 | 0.00 0.01 | -1.33 -1.35", "O6 | 0.42 -3.08 -1.17 | -0.01 0.01 0.01 | 0.00 0.00 | -1.33 -1.33", "O7 | 1.90 1.61 0.68 | 0.07 -0.01 0.08 | 0.00 0.02 | -1.34 -1.36", "O8 | 1.93 -1.43 0.77 | 0.03 -0.03 0.02 | 0.00 0.00 | -1.34 -1.34", "O9 | -0.15 -3.08 1.49 | 0.00 -0.01 0.00 | 0.00 0.00 | -1.34 -1.34", "O10 | -0.16 3.12 1.44 | 0.01 0.01 0.01 | 0.00 0.00 | -1.36 -1.37", "Ga1 | -0.01 4.64 0.06 | 0.01 -0.02 -0.05 | 0.00 0.00 | 2.05 2.05"]}, "curves_in_HSE06": {"columns": "x | Q in u½Å | the cell's energy in eV above its own minimum, of Ti_Ga–Zn_Ga(0) | of Ti_Ga–Zn_Ga(-1). Brackets mark a point that the curve leaves out, as one charge's electrons are changing their state there or before it, and a dash one that wasn't obtained.", "points": ["-1.65 | -2.56 | 2.621 | –", "-1.24 | -1.93 | 1.417 | –", "-0.83 | -1.30 | 0.615 | –", "-0.42 | -0.66 | 0.151 | (0.865)", "0.00 | 0.00 | 0.000 | (0.710)", "0.25 | 0.39 | 0.050 | 0.421", "0.50 | 0.78 | 0.197 | 0.185", "0.75 | 1.17 | 0.433 | 0.046", "1.00 | 1.56 | 0.755 | 0.000", "1.44 | 2.24 | 1.505 | 0.133", "1.93 | 3.01 | 2.618 | 0.589", "2.45 | 3.81 | 4.059 | 1.388", "3.01 | 4.68 | 5.888 | 2.588"]}, "host_crystal": {"primitive_cell_Å": ["0.0000 3.0398 0.0000", "-1.3888 0.0000 5.6410", "6.1283 -1.5199 0.0022"], "supercell_matrix": [[-2, -2, -1], [-4, 1, 0], [1, -1, -2]], "nearest_image_Å": 12.6, "means_over_directions_in_r²SCAN": {"optical_permittivity": 3.78, "static_permittivity": 11.0, "mean_longitudinal_optical_phonon_meV": 80}, "masses_of_one_band_and_valley_in_HSE06": {"electron": {"density_of_states": 0.27, "harmonic_mean": 0.27}, "hole": {"density_of_states": 3.7, "harmonic_mean": 3.6}}}, "notes_on_the_results": {"notes_with_values_in_HSE06_unless_they_name_another_method": ["This Ti_Ga–Zn_Ga(-1) lies 0.13 eV above the lowest that was found at that charge, which lies on site 1 of Ga's 2 kinds (4 O at a mean 1.84 Å in the crystal) and site 2 of Ga's 2 kinds (6 O at a mean 2.00 Å in the crystal). The level between the two charges' lowest states, which needs a change of site, is at 4.07 eV from the valence band's edge.", "In r²SCAN the level lies outside the gap, so one of the two charges would give up its carrier to a band."]}, "run_times": ["HSE06 relaxation and search for lower electronic states in our DFT code, 4 runs (170 atoms): 25 to 52 s each on one H100.", "HSE06 in our DFT code: both charges' relaxations, the points of both curves, and the searches for lower electronic states (170 atoms): 260 s on one H100.", "HSE06 relaxation of the perfect supercell, and band edges in the primitive cell, in our DFT code (170 atoms): 19 s on one H200.", "HSE06 electron–phonon couplings with the band edges in our DFT code (170 atoms): 186 s on one H100.", "DD-r²SCAN in our DFT code: both charges' relaxations, the points of both curves, and the searches for lower electronic states (170 atoms): 289 s on one H100.", "DD-r²SCAN relaxation of the perfect supercell, and band edges in the primitive cell, in our DFT code (170 atoms): 17 s on one H200.", "HISS in our DFT code: both charges' relaxations, the points of both curves, and the searches for lower electronic states (170 atoms): 310 s on one H100.", "HISS relaxation of the perfect supercell, and band edges in the primitive cell, in our DFT code (170 atoms): 51 s on one H200.", "r²SCAN in our DFT code: both charges' relaxations, the points of both curves, and the searches for lower electronic states (170 atoms): 977 s on 32 vCPUs (Intel Xeon 6975P-C).", "r²SCAN relaxation of the perfect supercell, and band edges in the primitive cell, in our DFT code (170 atoms): 20 s on 32 vCPUs (AMD EPYC)."]}